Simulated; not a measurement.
{"formula": "Rb3Be2F8", "space_group": "R-3m", "property": "optical response and colour of a metal", "method": {"name": "r²SCAN", "program": "dft", "known_error": "In our tests on 21 metals, its reflectance near 633 nm missed the measured one by 4 percentage points in the median, but by 19 to 28 in copper, TiN and AuAl₂, and in an earlier test by 38 in VN."}, "notes": ["The spectrum is that of independent particles, without local fields or spin–orbit coupling. The free electrons' damping isn't calculated, but taken as 0.1 eV. The transitions between bands are smeared by 0.1 eV, and their lifetimes, which would smooth peaks and dips, are left out.", "A reflectance is a flat surface's at normal incidence, and the colour is that of its mirror reflection in daylight. They and ε are means over polarisations. The film is free-standing and has that mean ε, and the sunlight is AM1.5G. The sphere is far smaller than the wavelength, and a value for a range is a mean over photon energy.", "These are the figures of the magnetic order that is given, and can change much with that order. The plasma energy and colour can be far off if the moments are false.", "The lowest plasmon is taken as the first energy at which ε₁ rises through zero with an ε₂ under 2, or under 5 if that zero is sharp. The strongest peak of energy loss can lie far higher.", "The remaining notes are on the crystal's structure and ground state.", "r²SCAN can give a metal moments that are too large, or that the real one lacks, and can choose the wrong order."], "caution": "The crystal's structure or ground state is in some doubt; see the notes after the results.", "structure": {"cell": {"a": 5.752, "c": 21.385}, "sites": [["Rb", "3a", 0, 0, 0], ["Rb", "6c", 0, 0, 0.2069], ["Be", "6c", 0, 0, 0.4123], ["F", "6c", 0, 0, 0.3397], ["F", "18h", 0.1473, 0.8527, 0.5653]], "relaxed_in": "r²SCAN", "starting_structure": "a calculated one from the Alexandria database"}, "values": {"unscreened_plasma_energy_of_free_electrons_eV": 0.47, "least_unscreened_plasma_energy_over_polarisations_eV": 0.36, "polarisation_of_plasmon_and_onset": "along c", "lowest_plasmon_eV": 0.73, "interband_onset_eV": null, "width_of_clear_window_above_plasmon_eV": 0.0, "reflectance_percent": {"450 nm": 2, "550 nm": 4, "633 nm": 4, "650 nm": 3}, "permittivity_at_633_nm": {"ε1": 2.2, "ε2": 0.2}, "interband_ε2": {"0.5 eV": 1.5, "0.75 eV": 1.1, "1 eV": 0.91, "1.25 eV": 0.68, "1.5 eV": 0.02, "2 eV": 0.38, "3 eV": 0.04, "5 eV": 0.0}, "colour_CIELAB": {"L*": 23, "a*": 0, "b*": 15, "C*": 15}, "sunlight_absorbed_by_an_opaque_piece_percent": 96, "daylight_through_a_10_nm_film_percent": 94, "width_of_hyperbolic_range_eV": 0.0, "absorption_of_a_small_sphere_in_water_um2_per_um3": {"400 to 700 nm": 2.2, "700 to 1350 nm": 2.5}, "mean_interband_ε2_from_800_to_2500_nm": 0.79}, "ground_state": {"method": "r²SCAN", "program": "dft", "energy_above_hull_meV_per_atom": 48, "magnetic_order": "ferromagnetic", "kind_of_order_is_decided_in_this_method": false}, "notes_on_the_results": {"notes": ["The free electrons' plasma energy is 0.47 eV (0.4 across c and 0.6 along c). The plasmon is given for light polarised along c, where the crystal conducts best. With the transitions between bands, the lowest plasmon lies at 0.73 eV, where that polarisation's ε₁ rises through zero and ε₂, with the free electrons' part, is 1.6. By axis, the lowest plasmons are: 0.50 eV (a zero at 0.31 eV is too damped) across c and 0.73 eV along c.", "Up to 8 eV, the mean ε₂ of the transitions between bands has a local peak of 0.69 at 2.2 eV. For light polarised along c, the ε₂ of the transitions between bands is already over 1 at 0.3 eV, the lowest energy that is looked at, so no onset is given. But it falls under 1 higher up. Counting only energies below 5 eV, it stays there longest from 2.42 eV, and that stretch ends at 11.41 eV. It is over 1 at the plasmon, so no clear window, in which it would stay under 1, opens there.", "Between 0.5 and 5 eV, a small sphere of it in water absorbs with its most prominent peak at 2.36 eV, where its cross-section for each volume is 6.6 μm² per μm³ and ε is 0.93 + 1.5i for the polarisation that absorbs most. The sphere's plasmon needs ε₁ near −3.5 and a small ε₂.", "From 0.51 eV to 0.73 eV, ε₁ is negative for one polarisation and positive for another. But to count as hyperbolic it has to be larger in size than ε₂ in both, and no such range is 0.05 eV wide. Within that stretch it comes nearest at 0.54 eV, where ε is 0.53 + 0.89i across c and −0.97 + 2.3i along c.", "The remaining notes are on the crystal's structure and ground state.", "The magnetic order is undecided, since the lowest states are too close to rank with confidence.", "The crystal's carriers and moments are those of holes in its anions' p bands. A functional without exact exchange spreads such holes too far, and so can a hybrid on the same symmetric structure. A real crystal would probably trap them, on single anions or in bonds between two, and not be a magnetic metal."]}, "run_times": {"this_property": ["r²SCAN single point with independent-particle optics (13 atoms, 784 k-points, 106 bands, k·p interpolation between the k-points, spin-polarised): 39 s on 16 vCPUs (AMD EPYC)."]}}